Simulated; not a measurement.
{"formula": "RbBaScSi3O9", "space_group": "P2_1/c", "property": "point defect", "of": {"defect": "Mg on Sc's site"}, "method": {"name": "HSE06 supercell at one k-point, with the atoms held where r²SCAN left them after a search in PBEsol, and corrected for its size", "program": "VASP 6.6.1, with our DFT code for the band gap and the permittivities, and pydefect 0.10.1 for the correction", "known_error": "Only two deep acceptors' levels were checked, which were 0.06 and 0.13 eV deeper than measured; it binds localised holes less deeply than our study in r²SCAN, by up to 2 eV in the widest gaps."}, "notes": ["Charges from +3 to −1 were calculated, in a supercell of 120 atoms whose images lie 12.4 Å apart. There, at one mean-value k-point, away from Γ, VASP relaxed 19 defect structures with PBEsol, and then, with r²SCAN, the best at each charge that the defect held. A relaxation stops, often at its first step in the second functional, once it is predicted to gain under 4 meV more in the first or 8 meV in the second, and that gain is counted. One that runs out of steps may have up to 50 meV left. The size correction (after Kumagai and Oba) uses a static permittivity of 8.5 to 10.1 by axis.", "This Mg has no valence electron left to give once the defect's charge is −1, so at +1 the further holes are on the host's atoms. Only the nearest neighbours are listed, so longer bonds may be left out.", "The remaining notes are on the crystal's structure and ground state.", "The gap in r²SCAN is typically 20 to 30% too narrow, by our tests."], "caution": "Some of these results are doubtful; see the notes after them.", "structure": {"cell": {"a": 6.97, "b": 10.226, "c": 13.758, "beta": 120.36}, "sites": [["Rb", "4e", 0.1648, 0.0537, 0.4207], ["Ba", "4e", 0.1711, 0.0588, 0.9122], ["Sc", "4e", 0.4777, 0.5039, 0.7343], ["Si", "4e", 0.1155, 0.2482, 0.6229], ["Si", "4e", 0.2503, 0.7465, 0.816], ["Si", "4e", 0.3698, 0.7357, 0.058], ["O", "4e", 0.0092, 0.2478, 0.2067], ["O", "4e", 0.0998, 0.7149, 0.0048], ["O", "4e", 0.1939, 0.1072, 0.1107], ["O", "4e", 0.2408, 0.6297, 0.7364], ["O", "4e", 0.2793, 0.1275, 0.6536], ["O", "4e", 0.3014, 0.6069, 0.295], ["O", "4e", 0.4097, 0.706, 0.9498], ["O", "4e", 0.44, 0.6132, 0.5899], ["O", "4e", 0.4945, 0.1252, 0.352]], "relaxed_in": "r²SCAN", "starting_structure": "a measured one from the Crystallography Open Database"}, "values": {"host_band_gap_eV": 6.5, "stable_charges": [1, 0, -1], "further_charges_may_be_stable": true, "transition_levels": [{"charges": "+1/0", "above_valence_band_eV": 0.91, "below_conduction_band_eV": 5.59}, {"charges": "0/-1", "above_valence_band_eV": 1.09, "below_conduction_band_eV": 5.42}]}, "ground_state": {"method": "r²SCAN", "program": "our DFT code", "energy_above_hull_meV_per_atom": 0, "magnetic_order": "none"}, "notes_on_the_results": {"notes": ["VASP then ran HSE06 on three of the defect's structures and on the perfect cell, with the atoms held. Those are the states that were stable in r²SCAN or might become so, and the hybrid hasn't tested any other charge. The valence-band top is the perfect cell's highest level, moved by r²SCAN's step from its k-point to the true top, and the gap of 6.5 eV is HSE06's by our DFT code.", "As the Fermi level rises through the gap, the defect's charge goes from +1 to 0, then −1. (+1/0) lies 0.91 eV above the valence-band top and 5.59 eV below the conduction-band bottom. (0/−1) lies 1.09 eV above the valence-band top and 5.42 eV below the conduction-band bottom.", "Counting from the valence-band top, the study from r²SCAN's energies, in the same gap, has (0/−1) at 2.00 eV. That study's energy at a charge of 0 isn't plain r²SCAN's, whose self-interaction tends to spread a carrier. The trapped hole's energy is taken from its orbital, as calculated in the same structure without that carrier.", "At a charge of −1, it has 6 O at 2.05 to 2.19 Å, where Sc had 6 O at 2.05 to 2.18 Å. At a charge of 0, with one unpaired electron and 71% of the atoms' spin on one O, it has 6 O at 2.02 to 2.19 Å, where Sc had 6 O at 2.05 to 2.18 Å. At a charge of +1, it has 6 O at 1.96 to 2.37 Å, where Sc had 6 O at 2.05 to 2.18 Å, and lies 0.4 Å off the site, and one O atom has moved 1.1 Å off its site, and two O have formed a bond of 1.51 Å.", "At a charge of +1, HSE06 leaves a force of 1.2 eV/Å, net of any in the perfect cell, on an atom, so that state might gain up to some tenths of an eV by relaxing. With self-interaction taken out, the study in r²SCAN traps a hole 2.00 eV from the valence-band top, at a charge of 0. Methods can differ by half an eV or more on such a carrier, even on one structure.", "No starting structure put a second hole into the first one's distortion, so a state with two may lie lower than any here, which would deepen its level or add one.", "The charge 0 is stable by only 0.09 eV, which is within this method's error, so it may not be stable at all. In the study in r²SCAN, the last hole at a charge of +1 is bound hardly more deeply, if at all, than one that traps itself in the perfect crystal, which gains 1.05 eV with its self-interaction avoided. So it may belong or pass to the host, and that charge may not be stable. HSE06 often makes so wide a gap too narrow, by a few tenths of an eV or, in the widest, by over 2 eV, so levels may lie further from one edge or both than is given, and one just inside the true gap may be missed."]}, "run_times": {"this_property": ["Our DFT code, r²SCAN single point (60 atoms, 12 k-points): 15 s on 16 vCPUs (Intel Xeon).", "Our DFT code, HSE06 single point with band energies (60 atoms, 8 k-points, bands at 1 k-point): 5.2 min on 32 vCPUs (Intel Xeon).", "Our DFT code, r²SCAN single point with band energies (60 atoms, 36 k-points, bands at 4 k-points): 16 s on 16 vCPUs (AMD EPYC).", "Our DFT code, r²SCAN DFPT Γ-point phonons, permittivity and Born charges with their ground state (60 atoms, 12 k-points, further k-points of its own for the field's response): 4.9 min on 16 vCPUs (Intel Xeon).", "pydefect, finite-size charge corrections, 30 runs: 2 to 3 s each on 4 vCPUs, summing to 64 s.", "Its runs, timed or not, include those on the perfect crystal, and the semilocal search for the defect's structures."]}}